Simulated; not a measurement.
{"film": "amorphous In–Ga oxide (In:Ga = 1:2)", "defect": "an oxygen vacancy", "method": "Plane-wave PAW DFT in VASP 6.6.1, with the potentials In_d, Ga_d_GW, Zn, O and H, at 450 eV, in a periodic amorphous cell of about 72 metal atoms, made self-consistent at the one k-point (¼, ¼, ¼). Each run begins with a rough one in PBEsol, which in a charged cell gives a BRMIX warning, as it starts from neutral atoms. Every run is a single point at a structure that r²SCAN relaxed in our DFT code, in a cell that a learned potential had quenched. A defect's structure is a minimum from a search about one site. It needn't be the lowest there, nor its charge the stable one. The cell has one defect for about 100 O, and a uniform background cancels any charge. Its O are matched to the perfect film's by the least movement, which also names any vacant site, and a distance from the defect is from the nearest of that site and its H. The O K edge is the absorption of X-rays by one O's 1s electron, in the dipole approximation, as the mean of three polarisations. The cell is made self-consistent, without spin, with a whole 1s electron or half of one taken from that O and from the cell, in the meta-GGA r²SCAN or LAK. With that density held, the empty levels are found at four special k-points. A line's energy is its level, plus the cost in total energy of the whole hole in the same functional, plus one constant for each method, which puts crystalline ZnO's highest peak at 537.6 eV, the median of seven published spectra, which span 1.1 eV. Lines are Gaussians, 1 eV wide at half height, and there are no vibrations or excitations of a second electron. Everything is for 528 to 548 eV. The edge is where the cross-section first reaches 0.25 Mb, the mean energy is weighted by it, and a peak is a maximum that stands out by 3% of the highest. An initial-state shift is the depth of r²SCAN's 1s level with no hole, less the mean in the perfect cell. For that, the levels of the half of the atoms that lie furthest from the defect are aligned with the perfect cell's. The O is the hydroxyl's, or at a vacancy the one within 4 Å whose level the vacancy changes most, up or down. It's compared with the O at the same site of the perfect film. A film's spectrum would be the mean over all its O. The initial-state shifts aren't corrected for the charged defect's periodic images or background. In, Ga and Zn count as bonded to O within 2.65, 2.35 and 2.5 Å, and to H within 2.45, 2.2 and 2.25, and H to O within 1.3.", "film's_making": "The film is modelled by 8 cubic, periodic and stoichiometric cells of 180 atoms, with no surface and no hydrogen of their own. A learned potential cooled each from a melt, at 10 K/ps from 1,900 to 700 K, at no pressure. r²SCAN relaxed the cells to zero pressure, though a cube keeps a shear stress of about 1 GPa, and aged them: it put a vacancy (neutral, and +2) or a proton at each O, or a hydride beside each metal atom, relaxed, undid that and relaxed again, and kept any form that was over 0.04 eV lower with no O–O or metal–metal bond. A wider search can still find lower ones. A sputtered or ALD film isn't made so, and its structure may differ.", "known_errors": "At three sites in r²SCAN with a whole hole, a 3×3×3 mesh in place of the four k-points changed the cross-section by 1% on average, and moved the edge and peaks by at most 0.1 eV, though a faint peak can come or go. No larger cell was tried, and no second code has repeated a spectrum.", "lab_check": "Six measured peaks of crystalline β-Ga₂O₃, In₂O₃ and Mg(OH)₂ were compared with our nearest ones. On the scale that we had fixed beforehand, from the highest peaks of ZnO and MgO, r²SCAN's with a whole hole were 1.0 eV off on average, or 30% of the peaks' spacing, which misses our bar of 15%. That matched different peaks of MgO, so after seeing the spectra we set the scale here on ZnO alone. On it the miss is 0.5 eV (15%) with a whole hole in either functional, which is no fresh test. Half a hole does as well on the oxides, but gives no separate first peak in the hydroxide. The heights weren't checked, and we found no measured spectrum of a film like these or of a defect.", "series": "O K edges: oxygen vacancies in amorphous In–Ga oxide (In:Ga = 1:2)", "cell": {"name": "cell 2, site 159", "atoms_with_no_defect": "In24 Ga48 O108", "side_Å": 13.1, "film's_density_g/cm³": 5.82}, "charge": "+2", "metals_about_the_vacant_site_in_the_perfect_film": "In4", "atoms_within_4_Å_of_the_defect_or_described_below,_by_their_numbers_in_this_cell,_xyz_in_Å": "the vacant site: 0.00 0.00 0.00; O 75: 0.06 1.20 -1.36; O 79: -1.69 0.88 0.59; In 22: -1.57 -0.08 -1.25; In 20: 0.03 2.09 0.62; In 17: 1.56 0.02 -1.98; O 138: 2.06 -0.47 1.51; O 104: -0.20 -1.67 -2.17; O 146: -2.28 -1.99 -0.69; O 96: 2.85 1.22 -0.72; Ga 43: 2.41 -2.06 0.61; O 133: -0.97 -1.33 2.80; O 142: 0.86 -3.06 0.95; O 82: 2.69 -1.69 -1.24; O 100: 1.65 2.48 1.77; In 15: 1.00 -0.93 3.27; In 6: -1.20 -3.07 1.73; Ga 26: -2.81 1.76 1.72; O 105: -1.26 2.41 2.66; In 23: 3.38 1.20 1.27; O 167: -0.51 3.87 -0.37", "about_this_form": ["The film doesn't go back once this defect is undone, so its changes include a lasting rearrangement."], "O": "atom 82", "is": "the most changed O within 4 Å", "neighbours_(and_how_many_O_each_metal_has)": "Ga at 1.91 Å (4 O), Ga at 1.92 Å (5 O), In at 2.18 Å (6 O)", "from_the_defect_Å": 3.41, "in_the_perfect_film": "Ga at 1.87 Å (5 O), Ga at 1.88 Å (4 O), In at 2.14 Å (6 O)", "moved_from_there_Å": 0.18, "initial-state_shift_in_r²SCAN_eV": 1.07, "of_which_the_change_from_the_perfect_film_eV": 0.46, "absorption_in_the_perfect_film": {"cross-section_in_Mb_at_every_0.5_eV_from_528_eV": {"r²SCAN, whole hole": "0.00 0.00 0.00 0.00 0.00 0.00 0.00 0.02 0.06 0.16 0.42 0.85 1.11 1.10 1.00 0.94 0.86 0.91 1.10 1.09 0.95 0.75 0.56 0.49 0.46 0.44 0.43 0.42 0.44 0.48 0.49 0.44 0.33 0.25 0.23 0.25 0.24 0.24 0.27 0.29 0.29", "r²SCAN, half a hole": "0.00 0.00 0.00 0.00 0.00 0.00 0.01 0.04 0.10 0.20 0.37 0.60 0.85 0.98 0.93 0.98 0.97 1.01 1.17 1.29 1.28 1.08 0.88 0.77 0.70 0.60 0.53 0.51 0.57 0.64 0.65 0.54 0.40 0.32 0.31 0.29 0.27 0.29 0.31 0.31 0.31", "LAK, whole hole": "0.00 0.00 0.00 0.00 0.00 0.00 0.00 0.02 0.06 0.16 0.43 0.86 1.09 1.08 0.98 0.93 0.87 0.91 1.06 1.03 0.91 0.71 0.52 0.46 0.43 0.42 0.42 0.41 0.43 0.48 0.48 0.43 0.34 0.26 0.23 0.24 0.23 0.23 0.25 0.28 0.28"}, "peaks_in_eV_(and_Mb)": {"r²SCAN, whole hole": "534.2 (1.13), 537.2 (1.12), 542.8 (0.49)", "r²SCAN, half a hole": "534.5 (0.98), 537.7 (1.31), 542.8 (0.66)", "LAK, whole hole": "534.2 (1.10), 537.2 (1.07), 542.8 (0.49)"}, "edge_eV": {"r²SCAN, whole hole": 532.73, "r²SCAN, half a hole": 532.69, "LAK, whole hole": 532.71}, "mean_energy_eV": {"r²SCAN, whole hole": 538.4, "r²SCAN, half a hole": 538.82, "LAK, whole hole": 538.38}}, "absorption_with_the_defect": {"cross-section_in_Mb_at_every_0.5_eV_from_528_eV": {"r²SCAN, whole hole": "0.00 0.00 0.00 0.00 0.00 0.00 0.01 0.04 0.09 0.25 0.62 1.02 1.16 1.12 1.11 1.08 1.03 0.97 0.98 0.85 0.65 0.63 0.61 0.49 0.42 0.39 0.35 0.32 0.34 0.34 0.32 0.34 0.35 0.31 0.26 0.24 0.23 0.25 0.32 0.37 0.37", "r²SCAN, half a hole": "0.00 0.00 0.00 0.00 0.00 0.00 0.02 0.06 0.15 0.30 0.51 0.78 0.96 1.01 0.99 1.11 1.27 1.35 1.38 1.11 0.93 0.91 0.80 0.70 0.63 0.53 0.45 0.45 0.45 0.41 0.42 0.45 0.43 0.36 0.30 0.26 0.26 0.31 0.37 0.39 0.39", "LAK, whole hole": "0.00 0.00 0.00 0.00 0.00 0.00 0.01 0.04 0.09 0.26 0.65 1.04 1.15 1.09 1.09 1.09 1.04 0.96 0.90 0.78 0.62 0.60 0.56 0.47 0.40 0.37 0.34 0.32 0.33 0.34 0.32 0.34 0.35 0.31 0.26 0.24 0.23 0.25 0.31 0.36 0.37"}, "peaks_in_eV_(and_Mb)": {"r²SCAN, whole hole": "534.0 (1.16), 543.8 (0.36)", "r²SCAN, half a hole": "536.8 (1.40), 543.5 (0.45)", "LAK, whole hole": "533.9 (1.15), 543.9 (0.35)"}, "edge_eV": {"r²SCAN, whole hole": 532.5, "r²SCAN, half a hole": 532.36, "LAK, whole hole": 532.48}, "mean_energy_eV": {"r²SCAN, whole hole": 538.16, "r²SCAN, half a hole": 538.48, "LAK, whole hole": 538.13}}, "change_from_the_perfect_film_eV": {"edge": {"r²SCAN, whole hole": -0.23, "r²SCAN, half a hole": -0.33, "LAK, whole hole": -0.23}, "mean energy": {"r²SCAN, whole hole": -0.24, "r²SCAN, half a hole": -0.34, "LAK, whole hole": -0.25}}, "run_times": ["r²SCAN ground state, with core levels and field gradients, in VASP, 2 runs (179 to 180 atoms): 669 to 780 s each on 16 vCPUs (AMD EPYC).", "r²SCAN single point with a core hole, and its absorption at that density, in VASP, 2 runs (179 to 180 atoms): 2,609 to 2,895 s each on 16 vCPUs (AMD EPYC).", "r²SCAN single point with half a core hole, and its absorption at that density, in VASP, 2 runs (179 to 180 atoms): 2,258 to 2,444 s each on 16 vCPUs (AMD EPYC).", "LAK single point with a core hole, and its absorption at that density, in VASP, 2 runs (179 to 180 atoms): 2,632 to 3,713 s each on 16 vCPUs (AMD EPYC, Intel Xeon).", "LAK ground state, with core levels and field gradients, in VASP, 2 runs (179 to 180 atoms): 833 to 977 s each on 16 vCPUs (AMD EPYC, Intel Xeon)."]}